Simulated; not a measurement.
{"formula": "BiVO4", "space_group": "I4_1/a", "property": "an insulator's gap by GW with its levels iterated, and r²SCAN's screening held", "method": {"name": "evGW₀, starting from the crystal as relaxed in r²SCAN", "program": "VASP 6.6.1; our DFT code", "as_run": ["evGW₀, by VASP on top of our DFT code's G₀W₀, on the structure that r²SCAN relaxed in our DFT code, without spin–orbit coupling or phonons. The levels in G are iterated, while the orbitals and the screening stay r²SCAN's."], "by_quantity": ["band gap, least direct gap: evGW₀"], "in_general": "The quasiparticle levels are put back into the Green's function until they reproduce themselves, while the orbitals and the screening stay r²SCAN's. That suits s and p semiconductors, and fails where r²SCAN's bands are poor. Spin–orbit coupling and phonons are left out. On nine simple solids it missed measured gaps, with phonons' effect removed, by 0.1 eV on average and 0.4 at worst. Those tests extrapolated the basis, where this calculation takes our DFT code's correction for it, and their errors needn't hold where compact d or f levels form a band edge. Our DFT code calculates the first step and VASP the further cycles. Our own scripts extrapolate the first step in k-points, apply our DFT code's correction for the incomplete basis, add the cycles' change, and interpolate onto denser bands."}, "notes": ["evGW₀, by VASP on top of our DFT code's G₀W₀, on the structure that r²SCAN relaxed in our DFT code, without spin–orbit coupling or phonons. The levels in G are iterated, while the orbitals and the screening stay r²SCAN's."], "caution": "Some of these results are doubtful; see the notes after them.", "structure": {"origin_choice": 2, "cell": {"a": 5.121, "c": 11.624}, "sites": [["Bi", "4a", 0, 0.25, 0.125], ["V", "4b", 0, 0.25, 0.625], ["O", "16f", 0.1391, -0.001, 0.2963]], "relaxed_in": "r²SCAN", "starting_structure": "a calculated one from the Materials Project"}, "values": {"band_gap_by_evGW₀_in_eV": 3.62, "least_direct_gap_by_evGW₀_in_eV": 3.68}, "notes_on_the_results": {"notes": ["Band gap by evGW₀: 3.62 eV, indirect, from a point near k = (0.32, 0.35, 0) to a point near k = (0.09, 0.5, 0). The least direct gap is 3.68 eV, at a point near k = (0.11, 0.46, 0). Here k is in the reciprocal axes of the conventional cell.", "Between the two edge states r²SCAN gives a gap of 2.42 eV, one step of GW from it gives 3.31 and evGW₀ gives 3.62.", "One step keeps only the share Z of the correction, 0.75 at the top and 0.73 at the bottom.", "Convergence: the first step is our DFT code's, extrapolated in its k-mesh, and with that program's own correction for its incomplete basis, which VASP's cycles lack. What the cycles add to it is VASP's, on 27 k-points with the screening cut off at 100 eV. The numerical error is about ±0.27 eV, its largest part from the first step. That error's share from the basis isn't measured for this crystal, but is taken as 40% of G₀W₀'s correction for it, and at least 0.25 eV, with more for the cycles.", "The compact d levels of V converge very slowly with the basis in GW, so where they form a band edge, the gap rests on our DFT code's correction for that basis, and may be off by a few tenths of an eV. But its accuracy isn't established for V, where the error may be larger. Spin–orbit coupling narrows r²SCAN's gap by 0.14 eV, which isn't included."], "on_the_method": {"caveats": ["The compact d levels of V converge very slowly with the basis in GW, so where they form a band edge, the gap rests on our DFT code's correction for that basis, and may be off by a few tenths of an eV. But its accuracy isn't established for V, where the error may be larger.", "The numerical error is about ±0.27 eV, its largest part from the first step. That error's share from the basis isn't measured for this crystal, but is taken as 40% of G₀W₀'s correction for it, and at least 0.25 eV, with more for the cycles."], "uncertainty_of_the_calculation": {"band gap": "0.27 eV"}}}, "run_times": {"this_calculation": ["Our DFT code, G₀W₀@r²SCAN quasiparticle energies with their ground state (12 atoms, 3×3×3 k-mesh, 398 bands, 100 eV screening cutoff): 19 s on 4 vCPUs (Intel Xeon).", "Our DFT code, G₀W₀@r²SCAN quasiparticle energies with their ground state (12 atoms, 4×4×4 k-mesh, 398 bands, 100 eV screening cutoff): 27 s on 16 vCPUs (AMD EPYC).", "Our DFT code, G₀W₀@r²SCAN quasiparticle energies without the basis correction, with their ground state (12 atoms, 4×4×4 k-mesh, 398 bands, 100 eV screening cutoff): 40 s on 4 vCPUs (Intel Xeon).", "Our DFT code, G₀W₀@r²SCAN quasiparticle energies with the basis correction, with their ground state (12 atoms, 4×4×4 k-mesh, 283 bands, 100 eV screening cutoff): 46 s on 4 vCPUs (Intel Xeon).", "Our DFT code, r²SCAN single point with band energies, 2 runs (12 atoms, 75 k-points): 6 s (bands at 12 k-points) and 6 s (bands at 5 k-points) on 4 vCPUs (AMD EPYC).", "Our DFT code, r²SCAN+SOC single point with band energies (12 atoms, 75 k-points, with a search for the band edges over many further k-points): 8 s on 16 vCPUs (Intel Xeon)."]}}